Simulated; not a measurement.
{"formula": "Zn5Se4S", "space_group": "R3m", "property": "point defect", "of": {"defect": "Li on Zn's site", "site": ["Zn", "3a", 0, 0, 0]}, "method": {"name": "HSE06 supercell at one k-point, with the atoms held where r²SCAN left them after a search in PBEsol, and corrected for its size", "program": "VASP 6.6.1, with our DFT code for the band gap and the permittivities, and pydefect 0.10.1 for the correction", "known_error": "Only two deep acceptors' levels were checked, which were 0.06 and 0.13 eV deeper than measured."}, "notes": ["Charges from +1 to −1 were calculated, in a supercell of 70 atoms whose images lie 10.5 Å apart. There, at one mean-value k-point, away from Γ, VASP relaxed ten defect structures with PBEsol, and then, with r²SCAN, the best at each charge that the defect held. A relaxation stops, often at its first step in the second functional, once it is predicted to gain under 4 meV more in the first or 8 meV in the second, and that gain is counted. One that runs out of steps may have up to 50 meV left. The size correction (after Kumagai and Oba) uses a static permittivity of 9.3 to 9.4 by axis. Of three sites it is on the one that is lowest at a charge of −1, by 0.29 and 0.29 eV in PBEsol. Its other charges were started only there, and on another site its levels may differ. Of the five sites that Zn has, only three were calculated.", "Only the nearest neighbours are listed, so longer bonds may be left out.", "The remaining notes are on the crystal's structure and ground state.", "The gap in r²SCAN is typically 20 to 30% too narrow, by our tests."], "caution": "Some of these results are doubtful; see the notes after them.", "values": {"host_band_gap_eV": 2.45, "stable_charges": [0, -1], "transition_levels": [{"charges": "0/-1", "above_valence_band_eV": 0.11, "below_conduction_band_eV": 2.34, "kind": "shallow acceptor"}]}, "structure": {"cell": {"a": 3.967, "c": 48.6}, "sites": [["Zn", "3a", 0, 0, 0], ["Zn", "3a", 0, 0, 0.1978], ["Zn", "3a", 0, 0, 0.3956], ["Zn", "3a", 0, 0, 0.5988], ["Zn", "3a", 0, 0, 0.7968], ["Se", "3a", 0, 0, 0.1474], ["Se", "3a", 0, 0, 0.5484], ["Se", "3a", 0, 0, 0.7464], ["Se", "3a", 0, 0, 0.9495], ["S", "3a", 0, 0, 0.3476]], "relaxed_in": "r²SCAN", "starting_structure": "a calculated one from the Materials Project"}, "ground_state": {"method": "r²SCAN", "program": "our DFT code", "energy_above_hull_meV_per_atom": 8, "magnetic_order": "none"}, "repeats": [{"of": "the study of a defect in HSE06", "report": ["Our DFT code repeated one HSE06 run for each charge that counts, on the structure that was picked from VASP's runs, with its own PAW files. Counting from the valence-band top, it has (0/−1) shallow, about 0.11 eV from the valence-band top by a hydrogen-like model (shallow, about 0.11 eV from the valence-band top by a hydrogen-like model). VASP's values are in brackets. Any hydrogen-like estimate comes from our DFT code's own mass. The gap, the step from the supercell's k-point to the true valence-band top and the permittivity weren't repeated. Our DFT code's orbitals weren't examined, so VASP's runs decide which states count. A shallow level is a hydrogen-like estimate, and the search for a deeper state wasn't repeated.", "VASP finds no donor level, and the states that our DFT code repeated give none.", "The repeat doesn't remove any doubt that the notes give."], "run_times": {"this_calculation": ["Our DFT code, HSE06 single point, 2 runs (70 atoms, 1 k-point): 1.9 min and 2.0 min (charged cell) on 16 vCPUs (AMD EPYC).", "pydefect, finite-size charge corrections: 2 s on 4 vCPUs (AMD EPYC).", "Our DFT code, r²SCAN single point with band energies (10 atoms, 100 k-points, bands at 26 k-points): 17 s on 4 vCPUs (AMD EPYC).", "Together these used 63 vCPU-minutes."]}}], "notes_on_the_results": {"notes": ["VASP then ran HSE06 on two of the defect's structures and on the perfect cell, with the atoms held. Those are the states that were stable in r²SCAN or might become so, and the hybrid hasn't tested any other charge. The valence-band top is the perfect cell's highest level, moved by r²SCAN's step from its k-point to the true top, and the gap of 2.5 eV is HSE06's by our DFT code.", "As the Fermi level rises through the gap, the defect's charge goes from 0 to −1. (0/−1) is shallow: no deeper state of its hole was found, and a hydrogen-like model with a calculated band mass of 0.71 free-electron masses binds it by roughly 0.11 eV. No positive state was found to be stable in the gap.", "Counting from the valence-band top, the study from r²SCAN's energies, in the same gap, has (0/−1) shallow, about 0.11 eV from the valence-band top by a hydrogen-like model.", "At a charge of −1, it has 3 S at 2.46 Å and 1 Se at 2.53 Å, where Zn had 3 S at 2.39 Å and 1 Se at 2.46 Å.", "In HSE06 some of the charge is in a band at a charge of 0, so that state is left out.", "These further numbers aren't settled. A state at a charge of 0 isn't counted, since some of the charge is in a band. If it is counted, then by HSE06's own states, at 0 and −1, (0/−1) lies 0.11 eV above the valence-band top. The energy of so spread a hole depends on the cell. At its one k-point, the perfect crystal's highest filled level lies 0.12 eV below the valence-band top, and the hole gains up to 0.08 eV by exchange with itself.", "A shallow level's depth isn't the hybrid's own, since the model takes its mass and permittivity from the study in r²SCAN. HSE06 often makes so wide a gap too narrow, by a few tenths of an eV or, in the widest, by over 2 eV, so levels may lie further from one edge or both than is given, and one just inside the true gap may be missed."]}, "run_times": {"this_property": ["Our DFT code, r²SCAN single point (10 atoms, 49 k-points): 9 s on 4 vCPUs (AMD EPYC).", "Our DFT code, HSE06 single point (10 atoms, 49 k-points): 25 s on 16 vCPUs (AMD EPYC).", "Our DFT code, r²SCAN single point with band energies (10 atoms, 100 k-points, bands at 4 k-points): 13 s on 4 vCPUs (AMD EPYC).", "Our DFT code, r²SCAN DFPT Γ-point phonons, permittivity and Born charges with their ground state (10 atoms, 100 k-points, further k-points of its own for the field's response): 76 s on 16 vCPUs (AMD EPYC).", "pydefect, finite-size charge corrections, 10 runs: 2 to 3 s each on 4 vCPUs (AMD EPYC), summing to 23 s.", "Its runs, timed or not, include those on the perfect crystal, and the semilocal search for the defect's structures."]}}